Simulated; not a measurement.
{"formula": "CePtBi", "space_group": "F-43m", "property": "refractive index and optical absorption", "method": {"name": "r²SCAN+rVV10 by independent particles, moved to HSE06's gap, without excitons, local fields, phonons or spin–orbit coupling", "program": "dft", "known_error": "We have no test on magnets, and in our tests on 54 other crystals with direct gaps over 1.2 eV, it missed the refractive index measured below the gap by 3% on average."}, "notes": ["Spin–orbit coupling, which is left out, splits a partly filled f shell, and may change the gap and this spectrum markedly.", "The onsets share the error of HSE06's gap. We have no test on such magnets, and in our tests on 44 magnetic insulators of 3d metals HSE06 missed the measured gap by 0.7 eV on average.", "The remaining notes are on the crystal's structure and ground state.", "r²SCAN leaves the 4f electron of trivalent Ce at the Fermi level, which can make an insulator a metal. A partly filled 4f shell has several states in r²SCAN, and a calculation can end in one that is up to 0.1 eV per atom above the lowest.", "The ground state's two gaps alone don't show whether spin–orbit coupling has inverted the bands.", "r²SCAN+rVV10 can choose the wrong magnetic order, or give one to a crystal that really has none."], "caution": "Some of these results are doubtful; see the notes after them.", "structure": {"cell": {"a": 6.831}, "sites": [["Ce", "4a", 0, 0, 0], ["Pt", "4c", 0.25, 0.25, 0.25], ["Bi", "4b", 0.5, 0.5, 0.5]], "relaxed_in": "r²SCAN+rVV10", "starting_structure": "a calculated one from the Materials Project"}, "values": {"refractive_index_at_long_wavelengths": 5.92, "electronic_permittivity": 35.0, "refractive_index_at_589_nm": 3.35, "abbe_number": null, "onset_of_direct_absorption_at_1_per_μm_eV": 0.21, "onset_above_band_gap_eV": 0.16, "onset_of_direct_absorption_at_10_per_μm_eV": 0.79, "direct_absorption_at_589_nm_per_μm": 54, "efficiency_of_an_ideal_solar_cell_0.5_μm_thick_by_direct_absorption_percent": 0.1}, "ground_state": {"method": "r²SCAN+rVV10", "program": "dft", "energy_above_hull_meV_per_atom": 0, "magnetic_order": "antiferromagnetic"}, "notes_on_the_results": {"notes": ["Every transition is moved down by 0.36 eV, which makes the least direct gap 0.05 eV, as in HSE06. That is also its band gap.", "The transition across r²SCAN+rVV10's least direct gap is allowed: its Kane energy 2|p|²/m is 2.72 eV, as a mean over polarisations. That is summed over the 3 transitions within about 0.03 eV of the lowest.", "The polarisations' onsets lie close together: their spread, from where one reaches 1 per μm to where all do, is 0.06 eV.", "Up to 7 eV, the mean ε₂, smoothed, has peaks of 25 at 1.4 eV, 18 at 3.6 eV and 7.5 at 6.3 eV.", "Light of 589 nm lies above the direct gap, so the index there is the real part of a complex one, which we haven't tested and which can change fast with the wavelength. The mean index doesn't rise from 656 nm to 486, where it is 3.48 and 2.87, so it has no Abbe number.", "Sunlight (AM1.5G) offers 69.0 mA/cm² above the band gap of 0.05 eV, of which a film 500 nm thick on a mirror, with no reflection at its front, absorbs 68.9. With only the radiative loss of a perfect absorber with that gap, a film's efficiency would be 0.1%.", "In a magnet one shift for all transitions is crude, and those within an ion's own shell, which colour many such crystals, are missing. Its magnetic order, with its orbitals, has less symmetry than the given structure, and so adds to any difference between polarisations. Domains, or warmth, would average that part out. With Bi, spin–orbit coupling could lower the edge by as much as 1.2 eV. r²SCAN+rVV10 misplaces the f levels of Ce, so the transitions from or to them are unreliable.", "The order of its spins splits polarisations that the given structure makes alike, so the spread of the onsets is unsure, and the birefringence may owe something to that order.", "The remaining notes are on the crystal's structure and ground state.", "In our tests on intermetallic compounds and pnictides of trivalent Ce, HSE06 closed so narrow a gap in about half, and widened it in most others. So the gap in r²SCAN+rVV10 can be too wide as well as too narrow, and the crystal may be a metal."]}, "run_times": {"this_property": ["HSE06 single point with band energies, 6 runs (6 atoms, 75 k-points, spin-polarised): from 1.9 min (bands at 5 k-points) to 7.7 min (bands at 10 k-points) on 16 vCPUs (AMD EPYC), summing to 19 min.", "PBEsol+U single point, 2 runs (6 atoms, 3×3×3 k-mesh, spin-polarised): 8 to 10 s each on 4 vCPUs (AMD EPYC).", "PBEsol+U search for the lowest filling of the orbitals (6 atoms, 3×3×3 k-mesh, spin-polarised, light settings): 25 s on 4 vCPUs (AMD EPYC).", "r²SCAN+rVV10 single point with independent-particle optics, 2 runs (6 atoms, 1,372 k-points, spin-polarised): 55 s (1 k-point for the optics, 43 empty bands) and 8.4 min (64 empty bands) on 16 vCPUs (AMD EPYC).", "Together these used 7.7 vCPU-hours."]}}